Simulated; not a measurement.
{"film": "amorphous In–Hf oxide (In:Hf = 5:1)", "atoms_in_a_cell": {"In": 50, "Hf": 10, "O": 95}, "method": "Plane-wave PAW calculations in our DFT code, on periodic amorphous cells of 52 to 72 metal atoms, which a learned potential quenched and r²SCAN relaxed. The other methods are single points there, and the nuclei are at rest. DD-PBE0 has 1/ε∞ of exact exchange, and HISS is a double range-separated hybrid. DD-RSH-CAM has Thomas and Fermi's range here, counting any filled outer d shells, which isn't fitted to ε(q) as the published method's is. In the gaps that share is 0.243 and that range 1.26 Å⁻¹, while for ε∞ DD-PBE0's share is 1.11 over r²SCAN's ε∞ of the cell. The structures are from the one k-point (¼, ¼, ¼), and the levels and masses from a 2×2×2 mesh that includes Γ. Permittivities are by perturbation theory, with the field on a shifted 2×2×2 mesh in r²SCAN, and at that one k-point in DD-PBE0, which lowered a hybrid's ε∞ by 1% in a cell of InGaZnO₄. The middle of the smooth cutoff is at 540 eV, or 510 in the hybrids and 570 in TASK, and the ageing's trials were at 330.", "film's_making": "The film is modelled by 6 cubic and periodic cells of 155 atoms, with no surface and no hydrogen of their own. They're fully oxidised (In at +3, Hf at +4), so no cation dopes them, and they have no carriers. A learned potential cooled each from a melt, at 30 K/ps from 1,900 to 700 K, at no pressure. Its cations began mixed at random, and cells so small can't show whether they would separate. 5 more of this film's cells were dropped for beginning to crystallise. r²SCAN relaxed the cells to zero pressure, though a cube keeps a shear stress, mostly of 1 to 2 GPa, and aged them: it put a vacancy (neutral, and +2) or a proton at each O, or a hydride beside each metal atom, relaxed, undid that and relaxed again, and kept forms that were over 0.04 eV lower with no O–O or metal–metal bond. A wider search can still find lower ones. A sputtered or ALD film isn't made so, and its structure may differ.", "definitions": "The gap is from the highest filled level to the lowest empty one. The former is a localised tail state, so it isn't a Tauc gap. An edge's zero is the electrostatic potential within 0.5 Å of the O nuclei, less the free atom's, as a mean. It depends on the PAW datasets, so only changes between films in one method mean anything. Those aren't band offsets, since the zero moves with O's neighbours, as a core level does. The mass is the mean of three at the conduction band's minimum, with no carriers. The ions' part is harmonic and at fixed strain, and one soft mode can raise it greatly, so a film's is its cells' median. A metal atom is bonded to each O within 2.65 Å for In and 2.75 Å for Hf. The number of atoms that a state is spread over is the inverse of the sum of their shares' squares. Bragg strength is the mean of the three largest |⟨exp(ik·r)⟩|², and crystal-like atoms are counted by Steinhardt's q₆, each for the more ordered of the cations and the anions. A cell that passed 0.35 or 25% was dropped.", "known_errors": "The following tests are of the same methods in amorphous In–Ga–Zn oxides, and not in this film. In one cell of InGaZnO₄, Γ alone gave gaps within 0.05 eV (1.1%) of this mesh's in r²SCAN, TASK, HSE06, PBE0, DD-RSH-CAM and G₀W₀, and finer meshes raised r²SCAN's ε∞ by 0.4%. G₀W₀'s gap there, at Γ, was 21% wider from HSE06 than from r²SCAN. Before any ageing, eight cells of InGaZnO₄ that were three times as large had mean gaps at Γ 11 ± 4% narrower in r²SCAN and 7 ± 2% in HSE06 than eight of 168 atoms (with standard errors). So the gap isn't converged in size, probably since a larger cell holds a deeper tail state. In r²SCAN those cells were 1.3 ± 0.8% denser, and their mean bonds 0.1 to 0.2% longer. For ten cells drawn at random across the films, r²SCAN in VASP (at 600 eV, with its own PAW datasets) gave gaps at Γ 1.2 to 2.7% narrower than our DFT code's, and pressures of 0.8 to 1.1 GPa, which our DFT code's stiffnesses turn into 0.8 to 1.2% more volume. With harder datasets, at 750 eV and Γ alone, one of them had −0.6 GPa.", "lab_check": "Measured amorphous oxides with Sn, Si or Mg were compared with the nearest of our films, or with a mean of two. Films with W, Al, Hf or any other added cation weren't checked, nor were any masses, edges or permittivities. Four densities, of In–Si and In–Sn oxides, were 7.2% off in r²SCAN (root mean square), and their changes by 60% of the measured ones, which misses our bars of 5 and 50%. In–Si's three were 5 to 9% too high and In–Sn's 4% too low, but they were measured in different ways. With no bar set, ours were 16 and 21% denser than an ALD Sn–Zn oxide and SnO₂ from solution. The peaks of nine In–O, Sn–O and Zn–O bond lengths were 0.8% off (root mean square), within our bar of 2%. Against six measured gaps of oxides with Sn or Mg, HSE06's were 17 to 45% too narrow (31% on average), which misses our bar of 15%, r²SCAN's 63% and TASK's 36%, while DD-RSH-CAM's were on average 18% too wide. HISS's and DD-PBE0's were 12 and 15% off, either way (root mean squares). No method gave the changes from film to film better than guessing none, though the papers' ways of reading a gap differ by about as much as their films do. A measured gap is an extrapolated onset, which leaves out the tail states that set these.", "cell": 2, "structure_in_r²SCAN": {"cube's_side_Å": 12.6233, "positions_Å": ["In 10.194 3.029 0.586", "In 1.920 11.944 5.692", "In 4.991 12.006 12.367", "In 3.128 2.234 0.610", "In 3.398 5.317 7.612", "In 0.179 4.362 7.554", "In 10.236 5.806 8.340", "In 0.342 9.481 3.247", "In 9.629 10.848 10.942", "In 5.314 10.531 5.952", "In 6.428 10.782 9.781", "In 12.372 9.288 12.036", "In 10.511 6.254 2.046", "In 7.941 7.472 9.888", "In 11.588 12.273 0.471", "In 10.889 8.854 8.531", "In 11.641 7.031 5.141", "In 1.071 7.242 9.445", "In 11.532 2.573 10.277", "In 0.512 0.868 2.982", "In 3.569 8.675 11.450", "In 4.674 6.511 1.825", "In 4.736 8.183 8.565", "In 11.848 1.251 6.795", "In 7.731 11.152 4.188", "In 8.212 3.920 3.462", "In 7.860 5.623 0.462", "In 1.427 0.520 11.342", "In 5.478 5.515 11.042", "In 2.082 1.906 8.359", "In 8.575 12.147 7.371", "In 4.427 0.206 3.216", "In 7.403 7.474 3.547", "In 5.381 0.968 6.489", "In 0.567 3.863 1.239", "In 8.121 4.059 9.864", "In 0.510 10.937 8.847", "In 2.143 10.960 1.088", "In 7.757 12.209 1.038", "In 4.945 9.791 2.300", "In 8.793 2.702 6.489", "In 1.764 8.787 6.543", "In 4.937 2.186 10.048", "In 1.355 6.991 0.519", "In 8.116 1.073 10.835", "In 10.050 0.699 3.689", "In 7.534 8.882 0.158", "In 8.685 8.774 6.290", "In 2.296 4.416 10.798", "In 5.234 4.065 4.587", "Hf 9.936 9.422 2.271", "Hf 2.371 2.619 5.024", "Hf 6.932 5.609 6.927", "Hf 4.551 7.529 5.067", "Hf 3.750 11.728 8.598", "Hf 6.197 2.936 0.920", "Hf 11.568 3.894 4.328", "Hf 11.300 5.783 11.311", "Hf 11.179 10.838 5.667", "Hf 1.956 6.006 4.001", "O 9.472 11.950 5.306", "O 3.962 10.101 0.266", "O 8.236 0.153 2.962", "O 0.305 8.897 8.107", "O 9.199 7.662 8.105", "O 10.870 8.803 5.909", "O 3.384 7.344 3.266", "O 0.034 2.269 8.533", "O 8.274 5.783 2.556", "O 11.539 4.534 9.472", "O 4.675 1.779 1.878", "O 2.749 7.543 8.088", "O 11.817 6.210 7.111", "O 7.891 6.937 5.654", "O 8.699 4.422 7.768", "O 6.702 10.711 11.873", "O 6.288 3.373 2.956", "O 7.411 10.438 6.206", "O 5.828 12.112 4.620", "O 9.686 2.702 4.394", "O 8.290 11.933 9.577", "O 8.858 8.989 11.059", "O 5.176 4.596 6.711", "O 10.975 1.185 1.792", "O 11.029 10.548 3.578", "O 3.317 10.943 2.913", "O 0.394 5.176 4.962", "O 2.213 10.686 7.608", "O 10.466 5.588 4.177", "O 4.141 9.982 9.675", "O 11.906 3.789 12.085", "O 0.712 11.251 12.087", "O 10.806 10.265 0.495", "O 9.079 7.826 1.335", "O 1.647 5.224 8.838", "O 5.641 5.040 0.803", "O 3.849 12.111 6.429", "O 4.770 2.736 12.025", "O 7.379 1.128 6.627", "O 8.191 10.303 1.659", "O 5.762 9.086 4.206", "O 12.173 11.813 7.203", "O 6.976 7.045 11.785", "O 2.408 4.162 0.267", "O 9.347 5.810 10.308", "O 3.058 6.345 5.729", "O 2.205 3.593 6.863", "O 4.188 4.332 9.753", "O 6.813 5.764 9.029", "O 8.280 3.166 1.353", "O 6.666 8.881 8.999", "O 3.402 7.125 0.295", "O 4.113 1.345 8.272", "O 11.455 3.302 6.277", "O 11.316 7.969 2.983", "O 1.126 1.829 1.169", "O 5.691 11.509 7.925", "O 2.430 0.718 4.007", "O 4.919 12.537 10.345", "O 6.122 8.127 1.702", "O 6.984 2.277 9.545", "O 7.073 4.192 11.663", "O 11.859 0.403 4.728", "O 1.434 1.220 6.414", "O 1.005 5.757 2.181", "O 11.493 10.256 10.121", "O 11.563 7.263 9.840", "O 4.390 7.137 10.336", "O 11.293 4.020 2.215", "O 9.923 5.296 0.227", "O 11.825 7.258 0.082", "O 5.527 7.208 6.858", "O 0.424 11.625 2.135", "O 3.092 4.263 3.990", "O 7.413 4.085 5.472", "O 9.886 1.258 7.564", "O 9.523 2.654 10.976", "O 1.503 8.607 11.029", "O 2.243 2.329 10.472", "O 8.640 9.161 3.992", "O 5.671 6.157 3.928", "O 9.848 10.413 7.461", "O 6.808 1.079 12.544", "O 1.891 12.459 9.417", "O 1.103 9.028 1.333", "O 0.676 10.403 5.154", "O 5.712 11.728 1.749", "O 0.970 7.838 4.705", "O 0.887 5.890 11.301", "O 4.381 2.163 5.115", "O 3.023 0.137 0.072", "O 3.724 9.193 5.889", "O 12.002 0.857 11.341", "O 0.648 2.802 3.851", "O 9.371 12.481 12.195"], "greatest_shear_stress_from_being_held_cubic_GPa": 2.9}, "network_in_r²SCAN": {"percent_of_atoms_by_their_number_of_bonds": {"In": {"5": 40, "6": 58, "7": 2}, "Hf": {"6": 60, "7": 40}, "O": {"3": 37, "4": 63}}, "bonds'_quartiles_Å": {"In–O": [2.115, 2.167, 2.233], "Hf–O": [2.072, 2.108, 2.18]}, "percent_of_linked_polyhedra_that_share": {"a corner": 69, "an edge": 29, "a face": 2}, "radius_of_a_cell's_widest_void_to_the_nuclei_Å": 2.4, "Bragg_strength": 0.22, "percent_of_crystal-like_atoms": 1, "mean_Bader_charges_e": {"In": 1.94, "Hf": 2.7, "O": -1.3}}, "edge_states_in_HSE06": {"highest_filled": {"atoms_that_it_is_spread_over": 8, "percent_on": {"In": 6, "Hf": 1, "O": 94}}, "lowest_empty": {"atoms_that_it_is_spread_over": 134, "percent_on": {"In": 42, "Hf": 2, "O": 55}}}, "warnings_on_these_values": ["permittivities: soft_polar_mode", "DD-PBE0's ε∞: coarse_field_mesh"], "values": {"gap, in eV": {"r²SCAN": 1.61, "TASK": 2.51, "HSE06": 2.57, "HISS": 3.48, "DD-PBE0": 3.2, "DD-RSH-CAM": 3.91}, "valence edge against a reference at the O atoms, in eV": {"r²SCAN": -10.54, "TASK": -11.08, "HSE06": -11.25, "HISS": -12.3, "DD-PBE0": -11.62, "DD-RSH-CAM": -12.36}, "conduction edge against a reference at the O atoms, in eV": {"r²SCAN": -8.93, "TASK": -8.57, "HSE06": -8.69, "HISS": -8.82, "DD-PBE0": -8.41, "DD-RSH-CAM": -8.45}, "electron's effective mass, in m₀": {"r²SCAN": 0.25, "TASK": 0.298, "HSE06": 0.264}, "optical permittivity ε∞": {"r²SCAN": 4.51, "DD-PBE0": 4.12}, "ions' part of the static permittivity": {"r²SCAN": 14.2}, "density, in g/cm³": {"r²SCAN": 7.47}, "mean In–O bond, in Å": {"r²SCAN": 2.192}, "mean Hf–O bond, in Å": {"r²SCAN": 2.134}, "mean number of bonds of In": {"r²SCAN": 5.62}, "mean number of bonds of Hf": {"r²SCAN": 6.4}, "mean number of bonds of O": {"r²SCAN": 3.63}}, "ageing_in_r²SCAN": {"trials": 610, "distinct_lower_forms_found,_summed_over_their_rounds": 1, "lower_forms_taken": 1, "each_cell's_fall_in_energy_eV": [0.14], "like_trials_afterwards_at_random_sites": 24, "falls_of_over_0.04_eV_in_those": []}, "note_on_the_runs": "A run of the ageing, or of its test, holds up to about 50 relaxations, of which only the longest gives the steps and atoms below. A figure in a warning there is one run's.", "run_times": ["anneals by molecular dynamics, and relaxations with a learned potential, and not DFT, 3 runs (155 atoms): 74 to 717 s each on one shared H100.", "r²SCAN relaxation of the atoms and the volume, in our DFT code, 2 runs (155 atoms): 48 to 58 s each on 16 vCPUs (AMD EPYC).", "rough r²SCAN relaxations that age the cell, in our DFT code, 204 runs (154 to 156 atoms): 212 to 2,218 s each on 8 vCPUs (AMD EPYC, Intel Xeon).", "r²SCAN relaxations of the ageing's lower forms, in our DFT code (155 atoms): 45 s on 16 vCPUs (AMD EPYC).", "permittivities by perturbation theory, in r²SCAN and then DD-PBE0, in our DFT code (155 atoms): 113 s on one H100.", "single points in r²SCAN, TASK, HSE06, HISS, DD-PBE0, DD-RSH-CAM, with the search for lower states, in our DFT code (155 atoms): 194 s on one H100.", "effective masses by perturbation theory, in r²SCAN, TASK and HSE06, in our DFT code (155 atoms): 25 s on one H100.", "r²SCAN relaxations that test the cell's ageing, in our DFT code (155 atoms): 5,145 s on 16 vCPUs (Intel Xeon)."]}